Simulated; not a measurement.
{"formula": "Sr3Cu2Fe2O5S2", "space_group": "I4/mmm", "property": "relaxed structure and formation energy", "method": {"name": "r²SCAN", "program": "dft", "known_error": "On oxides and halides in our tests, it missed measured formation enthalpies by 0.07 eV per atom and volumes by 1% on average. Its competing phases and elements may have used any of our builds. Put on one zero, their energies agreed within 0.13 meV per atom in nine of ten, but about one magnetic run in fifty ended in another state."}, "notes": ["A learned potential took the relaxation's first steps, and DFT finished it. No distortion of lower symmetry was looked for, except any that an order of spins or orbitals brings, so the crystal may be unstable against one.", "The hull is built from a list of measured and predicted phases of these elements, in the same method. Most of those were relaxed by a learned potential and then loosely by DFT, which in a few left the potential's cell as it was.", "In our tests the cohesive energies of 22 transition metals missed by 0.4 eV per atom on average, and a compound carries its elements' errors in proportion.", "A label such as Sr1 counts that element's sites, in the structure's order.", "Our list of phases has no other structure of this formula, so none was compared.", "Its gap is called direct or indirect in the zone of the magnetic cell, which is twice as large as the crystal's primitive cell and folds its bands.", "r²SCAN can choose the wrong magnetic order, or give one to a crystal that really has none."], "caution": "Some of these results are doubtful; see the notes after them.", "values": {"formation_energy_eV_per_atom": -1.963, "energy_above_hull_meV_per_atom": 0, "cohesive_energy_eV_per_atom": 5.01, "band_gap_eV": 0.88, "gap_is_direct": true, "least_direct_gap_eV": 0.88, "density_g_per_cm3": 5.32, "volume_Å3_per_atom": 14.39, "magnetic_order": "antiferromagnetic", "kind_of_order_is_decided_in_this_method": true, "net_moment_μB_per_formula_unit": 0.0, "dimensions_of_bonding": 3, "is_polar": false, "nearest_neighbours_Å": {"Fe–O": 1.88, "Cu–S": 2.4, "Sr–O": 2.52}, "neighbours": {"Sr1": "12 O (4 at 2.76 and 8 at 2.90 Å) [SrO₁₂ cuboctahedron]", "Sr2": "4 O at 2.52 Å and 4 S at 3.13 Å", "Cu": "4 S at 2.40 Å and 4 Cu at 2.76 Å [CuS₄ tetrahedron]", "Fe": "5 O (1 at 1.88 and 4 at 1.97 Å) [FeO₅ square pyramid]", "O1": "2 Fe at 1.88 Å (180° apart) and 4 Sr at 2.76 Å", "O2": "2 Fe at 1.97 Å (164° apart) and 4 Sr (2 at 2.52 and 2 at 2.90 Å)", "S": "4 Cu at 2.40 Å and 4 Sr at 3.13 Å"}, "shortest_distances_of_other_pairs_Å": {"Sr–Fe": 3.33, "Sr–Cu": 3.47, "Sr–Sr": 3.74, "Fe–Fe": 3.75}, "lowest_mixture_of_other_formulas": [{"formula": "SrFe2O4", "space_group": "Cmc2_1", "share_of_atoms": 0.5, "formation_energy_eV_per_atom": -2.164, "structure_is_by_analogy": true}, {"formula": "SrS", "space_group": "Fm-3m", "share_of_atoms": 0.25, "formation_energy_eV_per_atom": -2.464, "structure_is_from": "the Materials Project"}, {"formula": "Cu", "share_of_atoms": 0.143}, {"formula": "SrSO4", "space_group": "Pnma", "share_of_atoms": 0.107, "formation_energy_eV_per_atom": -2.422, "structure_is_from": "the Materials Project"}], "energy_above_that_mixture_meV_per_atom": -6}, "structure": {"cell": {"a": 3.901, "c": 26.477}, "sites": [["Sr", "2a", 0, 0, 0], ["Sr", "4e", 0, 0, 0.1414], ["Cu", "4d", 0, 0.5, 0.25], ["Fe", "4e", 0, 0, 0.4291], ["O", "2b", 0, 0, 0.5], ["O", "8g", 0, 0.5, 0.0811], ["S", "4e", 0, 0, 0.3028]], "relaxed_in": "r²SCAN", "before_relaxation": {"source": "a calculated one from the Materials Project", "space_group": "I4/mmm", "cell": {"a": 3.965, "c": 26.658}, "sites": [["Sr", "2a", 0, 0, 0], ["Sr", "4e", 0, 0, 0.1423], ["Cu", "4d", 0, 0.5, 0.25], ["Fe", "4e", 0, 0, 0.4277], ["O", "2b", 0, 0, 0.5], ["O", "8g", 0, 0.5, 0.0828], ["S", "4e", 0, 0, 0.3022]]}}, "notes_on_the_results": {"notes": ["Through its 12 O, Sr1 shares faces with 6 Sr and 8 Fe, and corners with 12 Sr. Through its 4 O and 4 S, Sr2 shares faces with 5 Sr, edges with 4 Cu and 4 Fe, and corners with 8 Sr and 8 Cu. Through its 4 S, Cu shares edges with 4 Sr and 4 Cu, and corners with 8 Sr and 4 Cu (Cu–S–Cu 109°). Through its 5 O, Fe shares faces with 4 Sr, edges with 4 Sr, and corners with 5 Fe (Fe–O–Fe 164 to 180°).", "The formation energy is relative to fcc Sr (ferromagnetic in r²SCAN, unlike the real metal; the moments lower that metal by about 8 meV per Sr atom), fcc Cu, ferromagnetic bcc Fe, O₂ molecules and orthorhombic S₈.", "The relaxed crystal is itself among the listed phases, one from the Materials Project, and the Materials Project or the COD lists a sample in its space group.", "Without a U, the gap in r²SCAN of a compound with moments on an open d shell can be several times too narrow."]}, "run_times": {"relaxation_and_ground_state": ["r²SCAN single point, 2 runs (14 atoms, spin-polarised): 24 s (49 k-points) and 37 s (200 k-points, light settings) on 4 vCPUs (AMD EPYC).", "r²SCAN single point, 2 runs (spin-polarised): 31 s (28 atoms, 100 k-points, light settings) and 31 s (14 atoms, 484 k-points) on 16 vCPUs (AMD EPYC).", "r²SCAN relaxation, 2 runs (14 atoms, spin-polarised): 2.0 min (200 k-points, 11 steps) and 2.5 min (484 k-points, 7 steps) on 16 vCPUs (AMD EPYC).", "r²SCAN single point, 2 runs (14 atoms, 200 k-points, light settings): 13 s and 30 s (spin-polarised) on 4 vCPUs (AMD EPYC).", "r²SCAN single point, 6 runs (28 atoms, 100 k-points, spin-polarised): from 17 s (light settings) to 24 s on 16 vCPUs (AMD EPYC), summing to 2.1 min.", "r²SCAN relaxation, 2 runs (spin-polarised, 6 steps): 24 s (14 atoms, 200 k-points) and 33 s (28 atoms, 60 k-points) on 16 vCPUs (AMD EPYC).", "r²SCAN single point with band energies, 2 runs (28 atoms, 100 k-points, spin-polarised): 37 s (bands at 36 k-points) and 63 s (bands at 78 k-points) on 16 vCPUs (AMD EPYC).", "Together these used 2.9 vCPU-hours."]}}